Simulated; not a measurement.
{"formula": "SrYSb", "space_group": "I4/mmm", "property": "orbital make-up of the electronic states", "method": {"name": "r²SCAN+rVV10, with Löwdin's projections of the states", "program": "our DFT code", "known_error": "In our tests on 61 crystals, our DFT code and VASP agreed within 0.05 eV on a centre and 1 point on a share nine times in ten, but another choice of orbitals often changes a share by 10 to 60% of itself, and typically moves a centre by 0.1 eV, or by 0.3 for an early metal's d and 0.7 for a metal's p."}, "notes": ["Our DFT code projects the states on free atoms' orbitals, made orthogonal by Löwdin's method, and our own script averages over energy, so counts and shares are approximate.", "A shell's centre is the mean energy of the middle 80% of its filled states, over all its element's atoms, and its marks are the means around their 10% and 90% points. Its count includes its share of the bonds, so a formally empty shell has one too.", "Energies are from the Fermi level, and states are counted down to −17 eV. A shell may have gaps between its marks, so its centre is a mean and needn't be a level. Weight in a distant band can pull a mark far out, and the centre too.", "Densities of states are of both spins, and are converged to about 5%, except beside narrow peaks and in dips. Those at the Fermi level are averaged over about 0.1 eV, so beside a steep edge they take in its tail.", "The rest of the states lies in shells that aren't named, such as most elements' outer s, or in no orbital, as between the atoms. Most metals' empty p shells aren't projected on, so their neighbours' counts and shares take in part of that weight.", "The empty d shell of Sr is projected on for the shares, and not for the counts.", "The d shells of Sr and Y are wide enough to take in part of the neighbours' states, so their weight in the filled states and at the Fermi level can be too high.", "These states are calculated without spin–orbit coupling, which would split Sb 5p.", "The remaining notes are on the crystal's structure and ground state.", "r²SCAN+rVV10 can give a metal moments that are too large, or that the real one lacks, and can choose the wrong order."], "caution": "The crystal's structure or ground state is in some doubt; see the notes after the results.", "structure": {"cell": {"a": 4.805, "c": 17.223}, "sites": [["Sr", "4e", 0, 0, 0.1748], ["Y", "4c", 0, 0.5, 0], ["Sb", "4e", 0, 0, 0.3724]], "relaxed_in": "r²SCAN+rVV10", "starting_structure": "a calculated one from the Alexandria database"}, "values": {"filled_shells": {"Y 4d": {"electrons_per_atom": 2.2, "centre_eV": -1.73, "lower_mark_eV": -5.5, "upper_mark_eV": -0.3}, "Sb 5s": {"electrons_per_atom": 1.6, "centre_eV": -9.8, "lower_mark_eV": -10.1, "upper_mark_eV": -9.0}, "Sb 5p": {"electrons_per_atom": 4.4, "centre_eV": -2.99, "lower_mark_eV": -4.0, "upper_mark_eV": -2.1}}, "states_at_the_fermi_level_per_eV_per_atom": 0.59, "mean_states_per_eV_per_atom_in_ranges_from_the_fermi_level": {"−1.5 to 0 eV": 0.41, "−0.3 to 0 eV": 0.45, "0 to 0.3 eV": 0.84, "0 to 1.5 eV": 0.88}, "shares_at_the_fermi_level_percent": {"Y 4d": 55, "Sr 4d": 29, "Sb 5p": 4, "Sb 5s": 1, "the rest": 11}, "states_at_the_fermi_level_per_eV_per_atom_of_its_element": {"Sr 4d": 0.52, "Y 4d": 0.96, "Sb 5s": 0.01, "Sb 5p": 0.074}}, "ground_state": {"method": "r²SCAN+rVV10", "program": "our DFT code", "energy_above_hull_meV_per_atom": 29, "magnetic_order": "ferromagnetic", "kind_of_order_is_decided_in_this_method": false}, "notes_on_the_results": {"notes": ["Within 1.5 eV of the Fermi level the density of states, per eV and atom and averaged over about 0.1 eV, is highest (1.23) at +0.50 eV. It stays above half of that from +0.03 to +1.28 eV. Within 1.5 eV of the Fermi level it is lowest (0.17) at the lower end of that range.", "The remaining notes are on the crystal's structure and ground state.", "The magnetic order is undecided, since the lowest states are too close to rank with confidence."]}, "run_times": {"this_property": ["Our DFT code, r²SCAN+rVV10 single point with density of states, 4 runs (6 atoms, 14×14×14 k-mesh for the density of states, spin-polarised): from 42 s (8×8×8 k-mesh) to 68 s (12×12×12 k-mesh) on 16 vCPUs, summing to 3.8 min.", "Of these, the runs added for the analysis of the shells (methods run: r²SCAN+rVV10) used 33 vCPU-minutes.", "Of these, the runs added for the analysis of the Fermi level (methods run: r²SCAN+rVV10) used 28 vCPU-minutes.", "A calculation may also rest on runs that weren't added for it."]}}